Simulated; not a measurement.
{"formula": "NH4KI2", "space_group": "I4_1/amd", "property": "band gap", "method": {"name": "HSE06, without phonons or spin–orbit coupling, but for the values that name the coupling", "program": "dft"}, "notes": ["The change that spin–orbit coupling makes to the gap is from HSE06 made self-consistent with it."], "values": {"band_gap_eV": 4.72, "gap_type": "direct", "valence_top_at": "Γ", "conduction_bottom_at": "Γ", "least_direct_gap_eV": 4.72, "band_gap_with_spin_orbit_eV": 4.38, "least_direct_gap_with_spin_orbit_eV": 4.38}, "structure": {"origin_choice": 2, "cell": {"a": 7.162, "c": 14.474}, "sites": [["K", "4a", 0, 0.75, 0.125], ["N", "4b", 0, 0.25, 0.375], ["H", "16h", 0, 0.1322, 0.4151], ["I", "8e", 0, 0.25, 0.1241]], "relaxed_in": "r²SCAN", "starting_structure": "a calculated one from the Alexandria database"}, "ground_state": {"method": "r²SCAN", "program": "dft", "energy_above_hull_meV_per_atom": 17, "band_gap_eV": 4.29, "band_gap_with_spin_orbit_eV": 3.98, "magnetic_order": "none"}, "notes_on_the_results": {"on_the_method": {"known_error": "In our tests on ten ionic halides to which it gave 4 to 6 eV, HSE06 was 1.1 to 2.6 eV narrower than the measured band gap."}}, "run_times": {"this_property": ["HSE06 single point with band energies (16 atoms, 16 k-points, bands at 2 k-points): 10 s on 16 vCPUs (Intel Xeon).", "HSE06 single point (16 atoms, 16 k-points): 10 s on 16 vCPUs (Intel Xeon).", "HSE06+SOC single point (16 atoms, 16 k-points): 51 s on 16 vCPUs (Intel Xeon).", "Together these used 19 vCPU-minutes."]}}